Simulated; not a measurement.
{"formula": "ZnSe", "space_group": "F-43m", "property": "point defect", "of": {"defect": "Eu on Zn's site"}, "method": {"name": "r²SCAN supercell at one k-point, searched from several starting structures in PBEsol, corrected for its size, and set against HSE06's band edges, with the energies of the states that are stable or nearly so from a larger supercell of 128 atoms", "program": "VASP 6.6.1, with our DFT code for the band edges and the permittivity, and pydefect 0.10.1 for the correction", "known_error": "Levels of a 4f shell weren't checked against measurement, but in r²SCAN Eu's lay 1.1 and 2.9 eV nearer the valence band, in two crystals, than an empirical model of spectra puts them; formation energies were 0.5 eV off for Schottky and Frenkel pairs, nearly all in halides, and a like calculation of neutral oxygen vacancies was 0.8 eV off; those tests had no larger supercell."}, "notes": ["Charges from +1 to −1 were calculated, in a supercell of 54 atoms whose images lie 12.0 Å apart. There, at one mean-value k-point, away from Γ, VASP relaxed eight defect structures with PBEsol, and then, with r²SCAN, the best at each charge that the defect held. A relaxation stops, often at its first step in the second functional, once it is predicted to gain under 4 meV more in the first or 8 meV in the second, and that gain is counted. One that runs out of steps may have up to 50 meV left. The size correction (after Kumagai and Oba) uses a static permittivity of 9.5.", "Where Eu has a partly filled d or f shell, its levels are less sure, since r²SCAN misplaces such a shell. Spin–orbit coupling is left out, though it is strong in the f shell of Eu.", "Each charge's spin was set by Hund's rule. Only the nearest neighbours are listed, so longer bonds may be left out. HSE06 often makes so wide a gap too narrow, by a few tenths of an eV or, in the widest, by over 2 eV, so levels may lie further from one edge or both than is given, and one just inside the true gap may be missed. The edges' error also passes into the formation energies of charged states, and of those with a shallow or localised carrier.", "The remaining notes are on the crystal's structure and ground state.", "The gap in r²SCAN is typically 20 to 30% too narrow, by our tests."], "caution": "Some of these results are doubtful; see the notes after them.", "values": {"host_band_gap_eV": 2.42, "stable_charges": [1, 0], "further_charges_may_be_stable": true, "transition_levels": [{"charges": "+1/0", "above_valence_band_eV": null, "below_conduction_band_eV": null}], "formation_energy_with_fermi_level_at_valence_band_top_eV": {"+1": null, "0": 1.75}, "formation_energy_with_fermi_level_in_mid_gap_eV": 1.75, "growth_for_these_energies": {"favours_the_defect": "most", "chemical_potentials_from_elements_at_0_K_eV": {"Eu": -2.96, "Zn": 0.0}, "in_equilibrium_with": ["solid EuSe from the Materials Project"]}, "unpaired_electrons": {"+1": 6, "0": 7}}, "structure": {"cell": {"a": 5.666}, "sites": [["Zn", "4a", 0, 0, 0], ["Se", "4c", 0.25, 0.25, 0.25]], "relaxed_in": "r²SCAN", "starting_structure": "a measured one from the Crystallography Open Database"}, "ground_state": {"method": "r²SCAN", "program": "our DFT code", "energy_above_hull_meV_per_atom": 0, "magnetic_order": "none"}, "notes_on_the_results": {"notes": ["Aligned by the mean electrostatic potential, HSE06's valence-band top lies 0.33 eV below r²SCAN's, and its conduction-band bottom 0.22 eV above r²SCAN's, whose gap is 1.86 eV with the supercell's settings. Unless it is said below, a deep level stays put while those edges move, so its depth changes by that edge's shift.", "With r²SCAN, VASP also relaxed the states that are stable or nearly so in a larger supercell, of 128 atoms whose images lie 16.0 Å apart, and corrected them likewise. That changed their energies by −0.12 eV at +1 and −0.15 eV at 0. The results include those changes, while the structures, the relaxation that follows a capture and any other state's energy are the first cell's. Counting from the valence-band top, the first cell alone gave (+1/0) at 0.79 eV. Not all of that is settled. A still larger cell might move the formation energy by up to as much again, either way.", "It isn't clear whether one of its orbitals shifts with a band edge from r²SCAN to HSE06, which leaves its donor level (between 1.65 and 1.99 eV below the conduction-band bottom) unsettled.", "At a charge of +1, with six unpaired electrons and 93% of the atoms' spin on one Eu, it has 4 Se at 2.76 to 2.79 Å, where Zn had 4 Se at 2.45 Å. At a charge of 0, with seven unpaired electrons and 98% of the atoms' spin on one Eu, it has 4 Se at 2.77 to 2.80 Å, where Zn had 4 Se at 2.45 Å.", "At a charge of +1 the defect can capture an electron from the conduction-band bottom, which frees 1.65 eV. Its luminescence isn't settled, since its level (+1/0) turns on whether one of its orbitals moves with a band edge, which is in doubt, so these numbers are only for information. The atoms then move, by 0.9 amu^½ Å in mass-weighted distance, and give 0.11 eV to phonons, so the emission peaks at 1.55 eV. Of that relaxation, 0.08 eV is the correction for the cell's size, mostly for the ions' polarisation beyond it. The motion and its forces are only those within the cell. They relax too little within the cell for the phonons' energy to be told from noise, but by a classical estimate the band is 0.18 eV wide at half its height at 300 K. As it came, that energy is 22 meV, for a Huang–Rhys factor of 4.8, which is only for information. The two states' parabolas cross 5.6 eV up, which is the classical barrier to capture without light. Any error in HSE06's gap passes into these energies.", "These numbers aren't settled, and are only for information. With the Fermi level at the valence-band top, the formation energy came out at 0.98 eV at a charge of +1. Counted from the valence-band top, the runs put the level (+1/0) at 0.76 eV."]}, "run_times": {"this_property": ["Our DFT code, r²SCAN single point (2 atoms, 6×6×6 k-mesh): 4 s on 4 vCPUs (Intel Xeon).", "Our DFT code, HSE06 single point (2 atoms, 6×6×6 k-mesh): 4 s on 16 vCPUs (Intel Xeon).", "Our DFT code, r²SCAN single point with band energies (2 atoms, 7×7×7 k-mesh, bands at 4 k-points): 4 s on 4 vCPUs (Intel Xeon).", "Our DFT code, r²SCAN DFPT Γ-point phonons, permittivity and Born charges with their ground state (2 atoms, 7×7×7 k-mesh, 10×10×10 k-mesh for the density and further k-points of its own for the field's response): 21 s on 4 vCPUs (Intel Xeon).", "pydefect, finite-size charge corrections, 9 runs: 2 to 3 s each on 4 vCPUs, summing to 26 s.", "Its runs, timed or not, include those on the perfect crystal, and any on an element, but not those behind its hull of competing phases."]}}